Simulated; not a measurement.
{"formula": "CaU(PO4)2", "space_group": "Pnma", "property": "dielectric response", "method": {"name": "r²SCAN+U (U = 1 eV on uranium) finite displacements for the vibrations and the Born charges, by forces and Berry phases, and HSE06 perturbation theory for the electronic permittivity, at 0 K, in its magnetic order", "program": "dft", "known_error": "In our tests of this method on magnetic insulators in which HSE06 gave a value, most of them with a U, the electronic permittivity was typically 5% from the measured one (12 crystals, whose mean errors reached 10%), and the static one typically 7% (15, many measured at room temperature, whose mean errors reached 21%)."}, "notes": ["Perturbation theory here doesn't take r²SCAN with spin, so the electronic permittivity is HSE06's, on the same structure.", "The indices and the reflectance, at normal incidence, hold well below the gap and above the vibrations, and the polarisability is by Clausius and Mossotti's relation. A single permittivity is a mean over directions, and the single index and the reflectance follow from the mean electronic permittivity. The principal indices are listed lowest first, and the birefringence is their spread.", "Tensors have x along a and y in the plane of a and b, and a Born tensor is that of the atom at its site's listed position, with a row for each direction of the field. An element's sites are numbered in the structure's order.", "The listed frequencies are harmonic, at Γ and transverse, with each degenerate set given once. Stability away from Γ wasn't calculated.", "The values leave out spin–orbit coupling.", "The remaining notes are on the crystal's structure and ground state.", "The ground state's moments on uranium are the spins alone, without the orbital moments that spin–orbit coupling brings. The real moments on uranium, and their order, may be quite different, or they may vanish.", "In our tests on UO₂, CeO₂ and CeF₃, the gap in r²SCAN+U was about 1 to 3 eV too narrow (against the measured gaps in Chen and Kaltsoyannis, J. Phys. Chem. C 126, 11426, 2022; Lukens et al., Chemical Science, 2023; and Itoh et al., Journal of Luminescence, 2009).", "With spin–orbit coupling a gap in r²SCAN+U is usually too narrow, so it needn't be nearer the real one than the gap without.", "r²SCAN+U can choose the wrong magnetic order, or give one to a crystal that really has none."], "caution": "The crystal's structure or ground state is in some doubt; see the notes after the results.", "values": {"static_permittivity": 10.4, "electronic_permittivity": 3.18, "ionic_permittivity": 7.25, "refractive_index": 1.78, "principal_refractive_indices": [1.739, 1.76, 1.845], "birefringence": 0.106, "reflectance_below_the_gap": 0.079, "electronic_polarisability_Å3_per_formula_unit": 15.0, "static_permittivity_tensor": [[9.81, 0, 0], [0, 9.78, 0], [0, 0, 11.7]], "electronic_permittivity_tensor": [[3.02, 0, 0], [0, 3.1, 0], [0, 0, 3.41]], "born_charges_e": [{"site": "Ca", "mean": 2.57, "tensor": [[2.48, 0, -0.05], [0, 2.64, 0], [-0.06, 0, 2.58]]}, {"site": "U", "mean": 5.56, "tensor": [[5.09, 0, 0.02], [0, 5.47, 0], [0.33, 0, 6.1]]}, {"site": "P1", "mean": 4.32, "tensor": [[4.42, 0, 0.13], [0, 4.52, 0], [0.33, 0, 4.02]]}, {"site": "P2", "mean": 3.42, "tensor": [[2.69, 0, -0.05], [0, 2.72, 0], [0.07, 0, 4.85]]}, {"site": "O1", "mean": -2.05, "tensor": [[-3.46, 0, 0.08], [0, -1.14, 0], [0.06, 0, -1.56]]}, {"site": "O2", "mean": -2.14, "tensor": [[-3.25, 0, -0.99], [0, -1.11, 0], [-1.02, 0, -2.06]]}, {"site": "O3", "mean": -1.85, "tensor": [[-1.9, 0, -0.19], [0, -0.95, 0], [-0.29, 0, -2.7]]}, {"site": "O4", "mean": -1.78, "tensor": [[-1.94, 0, 0.02], [0, -0.94, 0], [0.11, 0, -2.46]]}, {"site": "O5", "mean": -2.15, "tensor": [[-1.12, 0.02, 0.01], [0.01, -3.58, -0.9], [-0.04, -0.77, -1.76]]}, {"site": "O6", "mean": -1.87, "tensor": [[-0.95, -0.01, -0.01], [-0.01, -2.03, 0.2], [0.03, 0.25, -2.63]]}], "infrared_active_frequencies_cm-1": [74, 113, 132, 136, 148, 149, 157, 165, 179, 183, 185, 196, 206, 217, 234, 242, 242, 258, 274, 275, 279, 285, 301, 309, 318, 350, 374, 458, 464, 516, 517, 521, 530, 537, 554, 564, 569, 611, 618, 634, 637, 953, 954, 958, 983, 984, 992, 999, 1002, 1018, 1024, 1063, 1076, 1090, 1110], "permittivity_that_each_adds": [0.02, 0.08, 0.33, 0.23, 0.02, 0.39, 0.13, 0.03, 0.22, 0.07, 0.01, 1.14, 0.0, 0.1, 0.9, 0.04, 0.6, 0.29, 0.76, 0.02, 0.02, 0.3, 0.24, 0.13, 0.0, 0.0, 0.0, 0.0, 0.0, 0.06, 0.0, 0.09, 0.0, 0.0, 0.0, 0.0, 0.0, 0.17, 0.0, 0.0, 0.0, 0.0, 0.0, 0.33, 0.0, 0.02, 0.22, 0.11, 0.0, 0.01, 0.0, 0.13, 0.0, 0.0, 0.0], "other_optical_frequencies_cm-1": [34, 42, 57, 58, 65, 89, 110, 121, 139, 142, 143, 148, 149, 151, 153, 154, 159, 177, 180, 181, 187, 188, 196, 205, 206, 210, 217, 228, 231, 232, 235, 235, 252, 264, 268, 269, 274, 287, 291, 295, 295, 299, 300, 306, 335, 344, 352, 389, 392, 410, 448, 464, 514, 516, 518, 523, 533, 542, 551, 557, 561, 569, 569, 574, 612, 618, 629, 629, 952, 954, 955, 959, 962, 981, 986, 992, 1001, 1001, 1007, 1009, 1015, 1032, 1032, 1065, 1077, 1103], "highest_polar_longitudinal_frequency_cm-1": 1170}, "structure": {"cell": {"a": 13.954, "b": 6.97, "c": 6.156}, "sites": [["Ca", "4c", 0.1193, 0.25, 0.1063], ["U", "4c", 0.3727, 0.25, 0.8713], ["P", "4c", 0.1287, 0.25, 0.6015], ["P", "4c", 0.3714, 0.25, 0.3711], ["O", "4c", 0.034, 0.25, 0.7302], ["O", "4c", 0.2099, 0.25, 0.7699], ["O", "4c", 0.2876, 0.25, 0.208], ["O", "4c", 0.4611, 0.25, 0.2254], ["O", "8d", 0.1329, 0.0733, 0.4512], ["O", "8d", 0.1295, 0.5775, 0.0285]], "relaxed_in": "r²SCAN+U (U = 1 eV on uranium)", "starting_structure": "a measured one from the Crystallography Open Database"}, "ground_state": {"method": "r²SCAN+U", "program": "dft", "energy_above_hull_meV_per_atom": 0, "magnetic_order": "ferromagnetic", "kind_of_order_is_decided_in_this_method": false}, "notes_on_the_results": {"notes": ["Of the 7.25 that the ions add to the mean permittivity, 1.14 comes from the vibration at 196 cm⁻¹ (kinetic energy 41% O, 40% Ca and 11% P), 0.90 from that at 234 cm⁻¹ (53% O and 37% Ca) and 0.76 from that at 274 cm⁻¹ (44% Ca, 43% O and 11% P). The lowest vibration that adds 0.1 or more is at 132 cm⁻¹ (48% O, 22% U, 20% P and 10% Ca), and adds 0.33. The polar vibrations' mean frequency, weighted by what each adds and taken over inverse squares, is 216 cm⁻¹.", "The lowest optical vibration's kinetic energy is 55% U, 25% O and 12% P, and the highest one's 59% O and 41% P.", "The structure's symmetry forbids piezoelectricity.", "A comparison in PBEsol, with a U of 4 eV on uranium, on the crystal relaxed again, gave no result. The electrons, or their response, did not reach self-consistency. That relaxation, and any run in PBEsol with phonons or Berry phases, count in this record's times, but not in its values.", "The remaining notes are on the crystal's structure and ground state.", "Learned potentials relaxed some other structures of this formula and put them higher, and DFT didn't calculate them, so one may still be lower.", "The magnetic order is undecided, since the lowest states are too close to rank with confidence.", "The ground state's band edges weren't searched for again with spin–orbit coupling, so its gap with that may be too wide."]}, "run_times": {"this_property": ["r²SCAN+U finite-difference Γ-point phonons with their ground state (48 atoms, 24 k-points, spin-polarised): 2.2 h on 16 vCPUs (Intel Xeon).", "r²SCAN+U single point with Berry-phase polarisation, 45 runs (48 atoms, 75 k-points, spin-polarised): 4.6 to 34 min each on 16 vCPUs, summing to 12 h.", "HSE06 single point (48 atoms, 8 k-points, spin-polarised): 9.1 min on 16 vCPUs (Intel Xeon).", "HSE06 DFPT permittivity and Born charges with their ground state (48 atoms, 8 k-points, spin-polarised): 81 min on 32 vCPUs (Intel Xeon).", "PBEsol+U single point, 2 runs (48 atoms, 18 k-points, spin-polarised): 86 s to 3.7 min each on 4 vCPUs (Intel Xeon).", "PBEsol+U single point (48 atoms, 64 k-points, spin-polarised): 1.8 min on 16 vCPUs (Intel Xeon).", "PBEsol+U search for the lowest filling of the orbitals (48 atoms, 8 k-points, spin-polarised, light settings): 9.8 min on 4 vCPUs (Intel Xeon).", "PBEsol+U relaxation (48 atoms, 18 k-points, spin-polarised, 7 steps): 9.5 min on 16 vCPUs (Intel Xeon).", "PBEsol+U single point with band energies, 2 runs (48 atoms, 64 k-points, spin-polarised): 59 s (bands at 48 k-points) and 92 s (bands at 4 k-points) on 16 vCPUs.", "PBEsol+U DFPT Γ-point phonons, permittivity and Born charges with their ground state, with its SCF unconverged, 2 runs (48 atoms, 18 k-points, spin-polarised): 35 to 49 min each on 16 vCPUs (Intel Xeon).", "Together these used 292 vCPU-hours."]}}